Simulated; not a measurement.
{"formula": "Y2Rh", "space_group": "Pnma", "property": "electric field gradients and quadrupole couplings", "method": {"name": "r²SCAN", "program": "dft", "known_error": "In our tests on 74 crystals, 83 quadrupole couplings of various elements lay typically 10% from the measured ones, and within 25% four times in five, though small ones can be far off."}, "notes": ["The gradients are for atoms at rest. Vzz is the tensor's principal value of largest size. A site's number counts its element's sites in the structure's order."], "caution": "Some of these results are doubtful; see the notes after them.", "values": {"sites": {"Y1": {"Vzz_1e21_V_per_m2": -1.36, "asymmetry": 0.95}, "Y2": {"Vzz_1e21_V_per_m2": -2.97, "asymmetry": 0.03}, "Rh": {"Vzz_1e21_V_per_m2": 5.81, "asymmetry": 0.51, "Vzz_axis": "at 24° to its shortest bond (to Y)"}}}, "structure": {"cell": {"a": 7.136, "b": 4.731, "c": 8.714}, "sites": [["Y", "4c", 0.0094, 0.25, 0.1629], ["Y", "4c", 0.1398, 0.25, 0.585], ["Rh", "4c", 0.2422, 0.25, 0.9139]], "relaxed_in": "r²SCAN", "starting_structure": "a calculated one from the Open Quantum Materials Database"}, "ground_state": {"method": "r²SCAN", "program": "dft", "energy_above_hull_meV_per_atom": 35, "magnetic_order": "none"}, "notes_on_the_results": {"notes": ["By Löwdin's projections, Rh's d orbitals hold 8.46 electrons, and dxy + dx²−y² − (dxz + dyz)/2 − dz² is −0.01, with z along the axis of Vzz. These counts move charge from anions to cations, so they compare only between sites with like neighbours, and to about 0.03 electron. A positive imbalance makes Vzz more positive, but uneven p orbitals, which aren't counted, often outweigh it.", "At Y1 and Y2, a coarser mesh of k-points may change the gradient by up to a quarter, or by 0.04 × 10²¹ V/m² where it is small.", "Where the asymmetry is near 1, Vzz's sign and axis say little."]}, "run_times": {"this_property": ["r²SCAN single point with electric field gradients (12 atoms, 660 k-points): 15 s on 16 vCPUs (AMD EPYC).", "r²SCAN single point with electric field gradients (12 atoms, 280 k-points): 24 s on 4 vCPUs (AMD EPYC).", "r²SCAN single point (12 atoms, 280 k-points): 37 s on 4 vCPUs (AMD EPYC).", "Together these used 8.1 vCPU-minutes."]}}